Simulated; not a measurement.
{"formula": "Mn3Co", "space_group": "Immm", "property": "magnetic ground state among collinear orders", "method": {"name": "r²SCAN", "program": "dft", "known_error": "On metals of V to Ni other than oxides and halides in our tests, it told rightly whether a magnet has a net moment or is an antiferromagnet in 82 of 96, made strong magnets' net moments 14% too large on average, and gave moments to 13 of 22 that have no magnetic order. Its competing phases and elements may have used any of our builds. Put on one zero, their energies agreed within 0.13 meV per atom in nine of ten, but about one magnetic run in fifty ended in another state."}, "notes": ["The moments are spins alone, and a site's is that within a sphere whose radius is about 0.4 of its atom's shortest bond.", "A label such as Mn1 counts that element's sites, in the structure's order.", "r²SCAN puts the magnetic metals Cr, Fe and Co too low in energy beside many of their compounds, so one that has been made can seem unstable, most of all where that element is among its competing phases.", "Plain r²SCAN's moments in the antiferromagnetic metals that we tested were about right where the measured ones are large, but 1 to 2 μB too high where those are about 2 μB or less. Plain r²SCAN also gives moments, small or large, to many metals that have no magnetic order.", "r²SCAN's large moments on Mn made several metals' volumes over 5% too large in our tests."], "caution": "Some of these results are doubtful; see the notes after them.", "structure": {"cell": {"a": 3.101, "b": 4.113, "c": 8.11}, "sites": [["Mn", "2a", 0, 0, 0], ["Mn", "4j", 0.5, 0, 0.2534], ["Co", "2c", 0.5, 0.5, 0]], "relaxed_in": "r²SCAN", "starting_structure": "a calculated one from the Alexandria database"}, "values": {"magnetic_order": "antiferromagnetic", "kind_of_order_is_decided_in_this_method": true, "net_moment_μB_per_formula_unit": 0.0, "site_moments_μB": {"Mn1": [3.46, -3.46], "Mn2": [3.49, -3.49], "Co": [1.64, -1.64]}, "list_of_orders": [{"order": "the ground state's order (spins opposed in none of the Co–Mn2 pairs at 2.53 Å, all of the Mn1–Mn2 pairs at 2.57 Å, none of the Co–Mn1 pairs at 2.58 Å and all of the Mn2–Mn2 pairs at 2.58 Å)", "energy_meV_per_magnetic_atom": -277}, {"order": "spins opposed in none of the Co–Mn2 pairs at 2.53 Å, all of the Mn1–Mn2 pairs at 2.57 Å, all of the Co–Mn1 pairs at 2.58 Å and none of the Mn2–Mn2 pairs at 2.58 Å", "energy_meV_per_magnetic_atom": -108}, {"order": "spins opposed in half of the Co–Mn2 pairs at 2.53 Å, half of the Mn1–Mn2 pairs at 2.57 Å, half of the Co–Mn1 pairs at 2.58 Å and all of the Mn2–Mn2 pairs at 2.58 Å", "energy_meV_per_magnetic_atom": -60}, {"order": "parallel spins", "energy_meV_per_magnetic_atom": 0}]}, "ground_state": {"method": "r²SCAN", "program": "dft", "energy_above_hull_meV_per_atom": 46}, "notes_on_the_results": {"notes": ["By their coarse meshes of k-points, the list's energies can be several meV off.", "The crystal's relaxation began in space group Pmmn with 8 atoms in the primitive cell, and ended within 0.03 Å of the higher symmetry of space group Immm.", "Spins are parallel out to 2.53 Å, and opposed in all of the Mn1–Mn2 pairs at 2.57 Å and in none of the Co–Mn1 pairs at 2.58 Å.", "This is the lowest state found from 70 collinear starts. The list's distances and energies, per Mn or Co atom, are from rougher runs with fewer k-points, on one structure close to the final one. With the two compared states relaxed and with the full k-points, this state lies 30 meV per Mn or Co atom below the state that parallel spins led to. Some spins of a parallel start turned over by themselves, so there is no relaxed parallel state to compare with. In the list, the lowest state with parallel spins has a net 12.4 μB per formula unit, and the compared run has 5.4. The list leaves out further states, from −58 up."]}}